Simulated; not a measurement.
{"material": "amorphous SiO₂/largely crystalline HfO₂ with an oxide layer of 75% B and 25% Nb", "family": "dipole layers between amorphous silica and largely crystalline hafnia", "design": {"dopant": "Nb", "codopant": "B", "share": 75}, "added_cations_1e14_per_cm2": {"B": 5.44, "Nb": 1.81}, "method": "Learned potentials made this structure. NEP89 quenched the two films, and PET-MAD relaxed them, and then, with every mass set to 25 u, melted the middle of the stack at 5000 K, held it at 3200 K for 4.5 ps, cooled it to 1400 K in 9 ps and then to 100 K, and relaxed it. r²SCAN at 500 eV (PAW, Γ point, dipole correction) then relaxed it for up to 12 steps, towards 0.12 eV/Å. Atoms tagged 0 stayed where the potentials put them, and those tagged 2 moved as one body. The undoped stacks' and crystalline oxides' values were calculated beforehand in the DFT code, with the same PAW files. A threshold shift is the vacuum step of a blank, which is the same stack with a layer of HfO₂, less this stack's.", "check_against_measurements": "This method missed its check: for six elements, differences between mean shifts were 0.32 V off, where 0.25 was allowed and predicting no change gives 0.44. That supports a large change's direction, and not its size. The other quantities are unchecked. No measured shift was compared for B. No measured shift was compared for Nb.", "limits": "There is no silicon channel, gate metal or fixed charge, and the layer was put at the interface by hand. The potentials have no explicit long-range electrostatics. PET-MAD's energies favour large dipoles more than r²SCAN's do, so it probably exaggerates differences between layers. The slab's free faces can set its gap. The melt's height is fixed by an assumed volume for each oxide, which the added thickness mostly repeats.", "note": "This is one small glass. Its step scatters from glass to glass by 0.6 to 1.2 V, depending on the layer, so only the mean of many is a prediction. A state's shares are as the DFT code divides it among the atoms, and another division would give other shares.", "zero_of_the_shifts": "The blank only adds HfO₂ to HfO₂, which should shift nothing, yet its vacuum step lies 0.26 ± 0.05 V from that of the stack with no layer, for an unknown cause. So the zero of these shifts is unsure by about that much, and those from the blank were mostly more negative than the measured ones. This layer's mean shift is negative from the blank and positive from the stack with no layer, so the calculation doesn't show which way it moves a threshold.", "threshold_shift_of_all_cells_V": {"mean": -0.099, "standard_error": 0.079, "cells": 126, "mean_from_the_stack_with_no_layer": 0.168}, "r2SCAN": {"vacuum_step_hafnia_less_silica_eV": -2.775, "slab_gap_eV": 2.902, "highest_filled_state_shares": {"Si": 0.03, "O": 0.96, "Hf": 0.01, "Nb": 0.0, "B": 0.0}, "lowest_empty_state_shares": {"Si": 0.0, "O": 0.31, "Hf": 0.06, "Nb": 0.61, "B": 0.02}, "threshold_shift_V": 1.159, "largest_force_left_eV_per_angstrom": 0.395, "dopants": {"B": {"effective_coordination_number": 2.78, "oxygen_bond_angstrom": 1.352, "share_of_its_oxygens_on_Si": 0.07, "share_of_its_oxygens_on_Hf": 0.53}, "Nb": {"effective_coordination_number": 4.6, "oxygen_bond_angstrom": 1.927, "share_of_its_oxygens_on_Si": 0.0, "share_of_its_oxygens_on_Hf": 0.73}}, "Si_O_Si_bridges": 46, "oxygens_on_one_Si": 4, "O_O_bonds": 0}, "structure_from_the_learned_potentials": {"cell_angstrom": [10.5, 10.5, 29.0], "elements": "Si O Si O O O O O O Si O O O O Si Si O Si O Si O O O O Si O Si Si O O Si O O Si Si Si O O O Si O Si O O O Si Si Si Si O O O O O O O O O O O Si Si O O Si O O Si O O O O Hf O O O O O O O O O O O Hf Hf Hf O Hf O O O O O Hf Hf O O Hf O Hf O O O Hf O O O O Hf Hf O O Hf O O O O Hf Hf O O Hf Hf O O Hf O O Hf O O O Hf Hf O O O Hf O Hf O Hf O Nb O O B O B O B O B O O B O O O O Nb O O B O", "tags": "1110101011001010111000011000011000001001101011011110011011100010000111001111212221121112122211122121222212112221222121112112111221111221122122221111111111111111111111", "positions_angstrom": [[5.746, 9.656, 11.325], [10.272, 0.975, 10.293], [3.032, 9.63, 11.703], [9.895, 1.526, 6.269], [6.273, 2.733, 12.414], [2.95, 8.216, 5.547], [9.828, 0.785, 17.616], [3.954, 6.67, 8.972], [0.646, 1.273, 12.735], [9.841, 0.9, 11.875], [7.539, 0.433, 5.5], [5.524, 9.154, 5.472], [0.854, 6.781, 12.13], [8.316, 4.594, 7.912], [8.312, 8.95, 11.493], [4.426, 3.384, 8.795], [2.33, 2.975, 13.292], [7.223, 4.306, 9.095], [1.693, 2.608, 10.621], [0.412, 2.685, 6.812], [1.203, 8.597, 7.458], [1.874, 0.763, 8.436], [1.94, 2.366, 6.395], [8.152, 4.665, 12.492], [8.365, 5.75, 11.292], [10.326, 4.081, 6.247], [7.068, 9.426, 5.942], [8.041, 10.284, 8.542], [0.317, 2.795, 8.441], [5.537, 8.621, 10.067], [1.977, 1.944, 12.078], [9.375, 7.399, 7.492], [2.1, 6.208, 7.041], [9.219, 7.242, 5.875], [4.06, 9.236, 6.201], [2.875, 1.327, 7.246], [9.488, 9.839, 12.15], [3.12, 4.274, 8.466], [8.546, 5.795, 5.55], [7.76, 3.141, 12.97], [6.968, 9.303, 12.304], [1.636, 7.568, 6.268], [7.251, 5.538, 10.145], [5.764, 4.244, 8.441], [7.264, 2.922, 10.001], [6.014, 2.287, 10.879], [8.265, 1.59, 6.377], [4.183, 8.269, 9.246], [0.448, 6.591, 10.59], [4.626, 2.921, 10.332], [7.965, 9.676, 10.044], [0.289, 7.352, 5.342], [3.415, 0.221, 6.202], [9.779, 5.466, 10.577], [3.005, 8.959, 10.189], [9.588, 9.929, 8.206], [7.638, 3.103, 14.579], [5.874, 0.681, 10.746], [8.725, 1.978, 12.337], [7.849, 1.303, 7.956], [10.303, 8.498, 8.256], [2.657, 5.803, 8.516], [1.573, 5.957, 9.656], [7.112, 9.356, 7.574], [8.732, 4.411, 6.368], [4.313, 8.902, 7.753], [8.168, 8.371, 5.34], [0.949, 1.731, 9.453], [2.972, 0.755, 11.681], [10.472, 7.977, 9.802], [4.19, 2.051, 7.892], [7.878, 3.098, 5.876], [4.598, 8.338, 17.393], [4.273, 0.524, 20.001], [0.627, 5.992, 19.875], [4.745, 4.182, 14.816], [0.777, 4.256, 23.658], [1.704, 2.392, 15.532], [4.279, 4.256, 23.658], [0.778, 9.505, 23.659], [9.53, 1.847, 21.649], [7.32, 7.979, 15.728], [10.428, 3.122, 19.008], [7.779, 9.504, 23.658], [9.892, 7.727, 19.48], [5.886, 1.36, 18.98], [5.906, 4.957, 19.121], [4.28, 9.505, 23.659], [2.571, 6.831, 19.528], [6.029, 9.822, 21.839], [6.027, 1.849, 21.649], [9.53, 9.822, 21.838], [7.133, 5.664, 15.755], [7.855, 5.466, 19.953], [1.406, 7.585, 13.856], [2.528, 8.354, 23.23], [4.275, 7.065, 23.596], [5.123, 7.052, 15.83], [9.53, 3.105, 23.231], [8.135, 8.559, 19.848], [4.279, 5.69, 22.128], [7.781, 4.255, 23.659], [7.781, 7.063, 23.599], [4.28, 1.815, 23.606], [9.222, 4.709, 18.607], [2.528, 4.574, 21.84], [4.187, 5.694, 20.024], [2.372, 4.295, 17.395], [9.53, 4.569, 21.836], [6.029, 3.104, 23.232], [9.53, 8.354, 23.23], [5.926, 7.102, 18.491], [0.779, 7.063, 23.603], [4.28, 0.443, 22.133], [2.523, 7.1, 21.645], [5.434, 3.15, 19.51], [0.78, 1.814, 23.605], [10.171, 8.259, 14.789], [6.498, 3.594, 16.145], [3.571, 5.488, 16.162], [2.531, 1.852, 21.651], [1.248, 8.492, 19.343], [9.605, 1.376, 19.511], [2.529, 3.106, 23.234], [3.868, 8.471, 19.513], [5.124, 4.69, 17.293], [2.55, 10.255, 19.338], [6.03, 4.572, 21.841], [6.03, 7.098, 21.647], [6.219, 8.479, 19.855], [0.391, 3.947, 14.336], [7.613, 3.955, 17.866], [7.702, 0.876, 19.869], [7.78, 0.44, 22.132], [0.778, 5.692, 22.129], [2.542, 8.657, 15.388], [5.838, 9.709, 18.292], [7.779, 1.813, 23.601], [0.78, 0.442, 22.132], [10.183, 3.982, 16.668], [7.781, 5.689, 22.13], [9.532, 7.097, 21.647], [6.029, 8.355, 23.229], [2.53, 9.826, 21.842], [9.121, 7.424, 16.006], [3.123, 6.883, 17.581], [9.689, 8.894, 17.396], [2.159, 9.507, 16.308], [9.814, 5.811, 15.236], [1.453, 3.08, 14.355], [0.688, 0.363, 20.057], [6.5, 6.829, 15.739], [4.702, 5.244, 12.512], [4.711, 4.639, 13.57], [2.379, 6.053, 14.739], [2.22, 1.547, 18.307], [10.269, 4.545, 15.407], [1.966, 9.062, 12.716], [9.452, 6.544, 17.841], [0.96, 10.173, 16.405], [6.035, 1.893, 17.086], [1.334, 2.813, 17.349], [4.505, 9.402, 12.311], [8.435, 7.342, 11.693], [10.308, 10.107, 17.114], [3.064, 9.758, 17.375]]}, "structure_after_r2SCAN": {"cell_angstrom": [10.5, 10.5, 29.0], "elements": "Si O Si O O O O O O Si O O O O Si Si O Si O Si O O O O Si O Si Si O O Si O O Si Si Si O O O Si O Si O O O Si Si Si Si O O O O O O O O O O O Si Si O O Si O O Si O O O O Hf O O O O O O O O O O O Hf Hf Hf O Hf O O O O O Hf Hf O O Hf O Hf O O O Hf O O O O Hf Hf O O Hf O O O O Hf Hf O O Hf Hf O O Hf O O Hf O O O Hf Hf O O O Hf O Hf O Hf O Nb O O B O B O B O B O O B O O O O Nb O O B O", "tags": "1110101011001010111000011000011000001001101011011110011011100010000111001111212221121112122211122121222212112221222121112112111221111221122122221111111111111111111111", "positions_angstrom": [[5.724, 9.682, 11.345], [10.359, 0.943, 10.293], [3.013, 9.62, 11.666], [9.895, 1.526, 6.269], [6.359, 2.816, 12.427], [2.95, 8.216, 5.547], [9.891, 1.081, 17.347], [3.954, 6.67, 8.972], [0.714, 1.38, 12.726], [9.916, 0.96, 11.859], [7.539, 0.433, 5.5], [5.524, 9.154, 5.472], [0.819, 6.771, 12.098], [8.316, 4.594, 7.912], [8.308, 9.039, 11.5], [4.426, 3.384, 8.795], [2.54, 3.067, 13.102], [7.22, 4.337, 9.08], [1.739, 2.646, 10.557], [0.412, 2.685, 6.812], [1.203, 8.597, 7.458], [1.874, 0.763, 8.436], [1.94, 2.366, 6.395], [8.181, 4.788, 12.406], [8.352, 5.856, 11.193], [10.326, 4.081, 6.247], [7.068, 9.426, 5.942], [8.041, 10.284, 8.542], [0.317, 2.795, 8.441], [5.534, 8.663, 10.074], [2.046, 1.984, 11.997], [9.375, 7.399, 7.492], [2.1, 6.208, 7.041], [9.219, 7.242, 5.875], [4.06, 9.236, 6.201], [2.875, 1.327, 7.246], [9.466, 9.937, 12.177], [3.12, 4.274, 8.466], [8.546, 5.795, 5.55], [7.889, 3.25, 12.85], [6.954, 9.327, 12.327], [1.636, 7.568, 6.268], [7.224, 5.615, 10.075], [5.764, 4.244, 8.441], [7.275, 2.971, 10.014], [6.037, 2.336, 10.901], [8.265, 1.59, 6.377], [4.193, 8.266, 9.237], [0.446, 6.612, 10.547], [4.639, 2.949, 10.35], [7.944, 9.752, 10.065], [0.289, 7.352, 5.342], [3.415, 0.221, 6.202], [9.75, 5.529, 10.476], [3.003, 8.936, 10.172], [9.588, 9.929, 8.206], [7.953, 3.256, 14.462], [5.873, 0.73, 10.836], [8.816, 2.085, 12.212], [7.849, 1.303, 7.956], [10.303, 8.498, 8.256], [2.657, 5.803, 8.516], [1.588, 5.96, 9.664], [7.112, 9.356, 7.574], [8.732, 4.411, 6.368], [4.313, 8.902, 7.753], [8.168, 8.371, 5.34], [0.978, 1.74, 9.43], [2.972, 0.742, 11.608], [10.498, 8.018, 9.803], [4.19, 2.051, 7.892], [7.878, 3.098, 5.876], [5.138, 8.731, 17.062], [4.624, 0.881, 19.708], [0.979, 6.343, 19.54], [5.192, 4.517, 14.587], [1.161, 4.628, 23.342], [2.249, 3.005, 15.442], [4.662, 4.628, 23.343], [1.162, 9.877, 23.343], [9.914, 2.218, 21.333], [7.372, 8.583, 15.787], [10.86, 3.453, 18.772], [8.162, 9.876, 23.342], [10.274, 8.098, 19.147], [6.245, 1.735, 18.794], [6.318, 5.35, 18.848], [4.663, 9.876, 23.343], [2.983, 7.173, 19.148], [6.413, 10.194, 21.523], [6.411, 2.22, 21.334], [9.913, 10.193, 21.522], [7.688, 6.368, 15.337], [8.242, 5.807, 19.674], [1.365, 7.585, 13.797], [2.911, 8.726, 22.914], [4.659, 7.436, 23.28], [5.414, 7.387, 15.422], [9.913, 3.477, 22.916], [8.524, 8.928, 19.606], [4.663, 6.061, 21.813], [8.164, 4.627, 23.344], [8.165, 7.435, 23.283], [4.664, 2.186, 23.29], [9.655, 5.065, 18.367], [2.912, 4.945, 21.524], [4.593, 6.085, 19.725], [2.88, 4.841, 17.452], [9.913, 4.941, 21.52], [6.413, 3.476, 22.916], [9.913, 8.725, 22.914], [6.342, 7.481, 18.227], [1.162, 7.435, 23.287], [4.664, 0.814, 21.817], [2.907, 7.472, 21.329], [5.756, 3.557, 19.197], [1.163, 2.186, 23.289], [10.062, 8.637, 14.504], [6.845, 3.814, 15.975], [3.979, 5.84, 15.882], [2.914, 2.224, 21.335], [1.649, 8.826, 18.978], [9.979, 1.711, 19.198], [2.912, 3.478, 22.918], [4.264, 8.841, 19.18], [5.625, 5.13, 16.99], [2.936, 10.574, 18.938], [6.414, 4.944, 21.525], [6.413, 7.469, 21.331], [6.613, 8.866, 19.596], [0.694, 4.229, 14.15], [8.065, 4.281, 17.572], [8.074, 1.251, 19.64], [8.164, 0.811, 21.816], [1.162, 6.063, 21.813], [2.308, 8.744, 15.316], [6.25, 10.126, 18.073], [8.162, 2.185, 23.285], [1.164, 0.814, 21.816], [10.699, 4.452, 16.5], [8.165, 6.06, 21.814], [9.916, 7.469, 21.331], [6.412, 8.726, 22.913], [2.914, 10.197, 21.526], [9.219, 7.79, 15.8], [3.635, 7.3, 17.249], [9.968, 9.205, 17.148], [2.334, 9.746, 16.145], [10.383, 6.274, 15.014], [1.809, 3.434, 14.19], [1.067, 0.696, 19.711], [6.788, 7.374, 15.422], [5.051, 5.522, 12.264], [5.138, 4.938, 13.33], [2.668, 6.188, 14.532], [2.707, 1.953, 18.055], [10.728, 4.967, 15.212], [1.918, 9.068, 12.653], [9.726, 6.887, 17.581], [1.29, 10.611, 16.449], [6.299, 2.193, 16.863], [1.866, 3.352, 17.253], [4.475, 9.406, 12.321], [8.444, 7.429, 11.632], [10.517, 10.458, 16.907], [3.482, 10.04, 16.961]]}, "run_times": ["melt and quench of 2 cells with the learned potential PET-MAD, 64 runs (166 atoms): 2,622 to 7,358 s each on 4 vCPUs (AMD EPYC, Intel Xeon).", "r²SCAN relaxation, 128 runs (166 atoms): 108 to 1,376 s each on 16 vCPUs (AMD EPYC, Intel Xeon).", "HSE06 single point, 4 runs (166 atoms): 600 to 848 s each on 16 vCPUs (AMD EPYC, Intel Xeon)."]}